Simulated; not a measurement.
{"formula": "La2ScCrSe6", "space_group": "P2_1/c", "property": "band gap and magnetic moments under pressure", "method": {"name": "r²SCAN, from cells of slightly less and more volume with the shape and atoms relaxed, at 0 K", "program": "dft", "known_error": "In our tests of r²SCAN on nine mostly stiff crystals without moments, the gap's dE/d ln V was on average 1.0 eV from the measured one and its dE/dP 7 meV per GPa, though a soft crystal's error per GPa can be many times that, and those tests say nothing of a magnet's slopes."}, "notes": ["The remaining notes are on the crystal's structure and ground state.", "r²SCAN can choose the wrong magnetic order, or give one to a crystal that really has none."], "caution": "Some of these results are doubtful; see the notes after them.", "values": {"gap_slope_with_pressure_meV_per_GPa": -0.4, "gap_slope_with_log_volume_eV": 0.03, "least_direct_gap_slope_with_log_volume_eV": 0.03, "log_moment_slope_with_log_volume": 0.39, "hydrostatic_bulk_modulus_GPa": 67.2}, "structure": {"cell": {"a": 6.739, "b": 7.424, "c": 11.892, "beta": 123.77}, "sites": [["La", "4e", 0.2909, 0.101, 0.752], ["Sc", "2a", 0, 0, 0], ["Cr", "2d", 0.5, 0, 0.5], ["Se", "4e", 0.1439, 0.0222, 0.2574], ["Se", "4e", 0.2372, 0.6822, 0.0527], ["Se", "4e", 0.3813, 0.1946, 0.0535]], "relaxed_in": "r²SCAN", "starting_structure": "a calculated one from the Alexandria database"}, "ground_state": {"method": "r²SCAN", "program": "dft", "energy_above_hull_meV_per_atom": 21, "band_gap_eV": 0.76, "magnetic_order": "ferromagnetic"}, "notes_on_the_results": {"notes": ["With 2% less and more volume (steps of 0.02 in ln V), and the shape and atoms relaxed, in the same magnetic order, the pressure changes by +1.40 and −1.29 GPa, which is a bulk modulus of 67.2 GPa. Each 1% of volume changes a by 0.51%, b by 0.20% and c by 0.36%, and the angles too.", "The r²SCAN gap changes by −4 meV when squeezed and by −2 meV when stretched, so dE/d ln V is 0.03 eV and dE/dP is −0.4 meV per GPa. The two sides differ, so that slope is rough.", "The gap stays direct, so the least direct gap has nearly the same slope.", "The integral of the spin density's size, which is 0.37 μB per atom, changes by −0.75% when squeezed and by +0.80% when stretched, so d ln m/d ln V is 0.39. The net moment doesn't change.", "A slope of under 1 eV in the volume is within the method's error, so even its sign is unsure.", "The remaining notes are on the crystal's structure and ground state.", "Without a U, the gap in r²SCAN of a compound with moments on an open d shell can be several times too narrow."]}, "run_times": {"this_property": ["r²SCAN relaxation in a fixed cell, 9 runs (20 atoms, 90 k-points, spin-polarised): from 35 s (1 step) to 1.8 min (4 steps) on 16 vCPUs, summing to 11 min.", "r²SCAN single point with band energies, 3 runs (20 atoms, 90 k-points, spin-polarised): from 33 s to 52 s (both of those: bands at 38 k-points) on 16 vCPUs (Intel Xeon), summing to 2.1 min.", "Together these used 3.5 vCPU-hours."]}}